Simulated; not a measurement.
{"formula": "Ca2Cu4Ga3Sn", "space_group": "P-4m2", "property": "electric field gradients and quadrupole couplings", "method": {"name": "r²SCAN", "program": "dft", "known_error": "In our tests on 74 crystals, 83 quadrupole couplings of various elements lay typically 10% from the measured ones, and within 25% four times in five, though small ones can be far off."}, "notes": ["The gradients are for atoms at rest. Vzz is the tensor's principal value of largest size. A coupling is the size of eQVzz/h, for the isotope's tabulated quadrupole moment Q (Stone, IAEA, INDC(NDS)-0833, 2021). A site's number counts its element's sites in the structure's order.", "Spin–orbit coupling is left out, which can move the gradients at and beside Sn. In our tests it moved some heavy elements' by next to nothing, and Bi's in Bi₂Se₃ by over half."], "caution": "Some of these results are doubtful; see the notes after them.", "values": {"sites": {"Ca": {"Vzz_1e21_V_per_m2": 0.71, "asymmetry": 0.36, "isotope": "43Ca", "quadrupole_coupling_size_MHz": 0.702, "highest_NQR_line_MHz": 0.148}, "Cu1": {"Vzz_1e21_V_per_m2": 1.96, "asymmetry": 0.0, "Vzz_axis": "along c", "isotope": "63Cu", "quadrupole_coupling_size_MHz": 10.4, "highest_NQR_line_MHz": 5.2}, "Cu2": {"Vzz_1e21_V_per_m2": 2.18, "asymmetry": 0.0, "Vzz_axis": "along c", "isotope": "63Cu", "quadrupole_coupling_size_MHz": 11.6, "highest_NQR_line_MHz": 5.8}, "Cu3": {"Vzz_1e21_V_per_m2": -1.09, "asymmetry": 0.88, "Vzz_axis": "along c (towards a neighbouring Ga)", "isotope": "63Cu", "quadrupole_coupling_size_MHz": 5.78, "highest_NQR_line_MHz": 3.24}, "Ga1": {"Vzz_1e21_V_per_m2": -5.4, "asymmetry": 0.0, "isotope": "69Ga", "quadrupole_coupling_size_MHz": 22.3, "highest_NQR_line_MHz": 11.2}, "Ga2": {"Vzz_1e21_V_per_m2": null}, "Sn": {"Vzz_1e21_V_per_m2": -12.7, "asymmetry": 0.0}}}, "structure": {"cell": {"a": 4.23, "c": 10.217}, "sites": [["Ca", "2g", 0, 0.5, 0.2382], ["Cu", "1a", 0, 0, 0], ["Cu", "1b", 0.5, 0.5, 0], ["Cu", "2g", 0, 0.5, 0.647], ["Ga", "1c", 0.5, 0.5, 0.5], ["Ga", "2g", 0, 0.5, 0.8833], ["Sn", "1d", 0, 0, 0.5]], "relaxed_in": "r²SCAN", "starting_structure": "a calculated one from the Alexandria database"}, "ground_state": {"method": "r²SCAN", "program": "dft", "energy_above_hull_meV_per_atom": 53, "magnetic_order": "none"}, "notes_on_the_results": {"notes": ["In 10²¹ V/m², Vzz comes out as −0.56 (asymmetry 0.56) at Ga2. That isn't given as a value, since it changes much with the k-points.", "At Cu3, a coarser mesh of k-points changes the gradient by 7%.", "By Löwdin's projections, Cu1's d orbitals hold 9.70 electrons, and dxy + dx²−y² − (dxz + dyz)/2 − dz² is −0.02, with z along the axis of Vzz; Cu2's d orbitals hold 9.71 electrons, and dxy + dx²−y² − (dxz + dyz)/2 − dz² is −0.02, with z along the axis of Vzz; Cu3's d orbitals hold 9.72 electrons, and dxy + dx²−y² − (dxz + dyz)/2 − dz² is 0.00, with z along the axis of Vzz. These counts move charge from anions to cations, so they compare only between sites with like neighbours, and to about 0.03 electron. A positive imbalance makes Vzz more positive, but uneven p orbitals, which aren't counted, often outweigh it.", "At Ca, Ga1 and Sn, a coarser mesh of k-points may change the gradient by up to a quarter, or by 0.04 × 10²¹ V/m² where it is small.", "Where the asymmetry is near 1, Vzz's sign and axis say little."]}, "run_times": {"this_property": ["r²SCAN single point with electric field gradients (10 atoms, 2,250 k-points): 38 s on 16 vCPUs (AMD EPYC).", "r²SCAN single point with electric field gradients (10 atoms, 1,024 k-points): 41 s on 4 vCPUs (AMD EPYC).", "r²SCAN single point (10 atoms, 486 k-points): 65 s on 4 vCPUs (AMD EPYC).", "Together these used 17 vCPU-minutes."]}}